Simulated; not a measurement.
{"formula": "MnGeI4", "space_group": "C2/m", "property": "electric field gradients and quadrupole couplings", "method": {"name": "r²SCAN+U+rVV10 (U = 1.7 eV on Mn)", "program": "dft", "known_error": "In our tests on 74 crystals, none a known magnet or with a U, 83 quadrupole couplings lay typically 10% from the measured ones, but small ones can be far off, and in four salts with nearly degenerate d orbitals Fe's Mössbauer splittings were mostly 1.6 to 3 times too large."}, "notes": ["The gradients are for atoms at rest. Vzz is the tensor's principal value of largest size. A coupling is the size of eQVzz/h, for the isotope's tabulated quadrupole moment Q (Stone, IAEA, INDC(NDS)-0833, 2021). A site's number counts its element's sites in the structure's order.", "Spin–orbit coupling is left out, which can move the gradients at and beside I. In our tests it moved some heavy elements' by next to nothing, and Bi's in Bi₂Se₃ by over half.", "The gradients are those of the magnetic state, whose order, uneven filling of the orbitals or slight distortion can give a site a gradient or an asymmetry that the structure's symmetry forbids. Where it makes a site's atoms differ, the largest is given. An NQR line leaves out the hyperfine field of that order, which would split it.", "The remaining notes are on the crystal's structure and ground state.", "In our tests on five chlorides and bromides, the gap in r²SCAN with a U was up to 1.5 eV too narrow.", "r²SCAN+U+rVV10 can choose the wrong magnetic order, or give one to a crystal that really has none."], "caution": "Some of these results are doubtful; see the notes after them.", "structure": {"cell": {"a": 15.511, "b": 4.181, "c": 7.278, "beta": 117.81}, "sites": [["Mn", "2a", 0, 0, 0], ["Ge", "2d", 0, 0.5, 0.5], ["I", "4i", 0.1251, 0, 0.799], ["I", "4i", 0.3773, 0, 0.7173]], "relaxed_in": "r²SCAN+U+rVV10 (U = 1.7 eV on Mn)", "starting_structure": "a calculated one from the Alexandria database"}, "values": {"sites": {"Mn": {"Vzz_1e21_V_per_m2": 0.115, "asymmetry": 0.87, "isotope": "55Mn", "quadrupole_coupling_size_MHz": 0.921, "highest_NQR_line_MHz": 0.249}, "Ge": {"Vzz_1e21_V_per_m2": 0.33, "asymmetry": 0.33, "isotope": "73Ge", "quadrupole_coupling_size_MHz": 1.58, "highest_NQR_line_MHz": 0.261}, "I1": {"Vzz_1e21_V_per_m2": -7.29, "asymmetry": 0.43, "Vzz_axis": "at 12° to its shortest bond (to Mn)", "isotope": "127I", "quadrupole_coupling_size_MHz": 121, "highest_NQR_line_MHz": 35.2}, "I2": {"Vzz_1e21_V_per_m2": 7.32, "asymmetry": 0.86, "Vzz_axis": "towards a neighbouring Ge", "isotope": "127I", "quadrupole_coupling_size_MHz": 122, "highest_NQR_line_MHz": 33.0}}}, "ground_state": {"method": "r²SCAN+U+rVV10", "program": "dft", "energy_above_hull_meV_per_atom": 1, "magnetic_order": "antiferromagnetic"}, "notes_on_the_results": {"notes": ["By Löwdin's projections, I1's p orbital along the axis of Vzz holds 1.84 electrons, and the two across it 1.71 each on average; I2's p orbital along the axis of Vzz holds 1.71 electrons, and the two across it 1.84 each on average. These counts move charge from anions to cations, so they compare only between sites with like neighbours, and to about 0.03 electron. In our tests an imbalance of under 0.2 electron followed the gradient poorly.", "Where the asymmetry is near 1, Vzz's sign and axis say little."]}, "run_times": {"this_property": ["r²SCAN+U+rVV10 single point with electric field gradients (12 atoms, 120 k-points, spin-polarised): 39 s on 16 vCPUs (Intel Xeon).", "r²SCAN+U+rVV10 single point (12 atoms, 120 k-points, spin-polarised): 47 s on 16 vCPUs (Intel Xeon).", "Together these used 23 vCPU-minutes."]}}